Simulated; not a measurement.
{"formula": "VAl3", "space_group": "I4/mmm", "property": "Seebeck coefficient against doping and temperature", "of": {"carriers": "holes"}, "method": {"name": "Boltzmann equation at a constant relaxation time, on r²SCAN's bands with spin–orbit coupling", "program": "The DFT code and BoltzTraP2 26.3.1", "known_error": "In our tests on six undoped semimetals at 300 K, it had the wrong sign in four, and missed the measured coefficients by 9 to 177 μV/K. Our only test on a doped crystal whose bands overlap by over 0.1 eV in r²SCAN was Cu₃SbSe₄, which is really a semiconductor, and there it missed measured coefficients by up to 340 μV/K."}, "notes": ["BoltzTraP2 interpolated the bands from 639 k-points that symmetry leaves distinct, and misses further points near the edges by about 1 meV.", "Each mass is that of one parabolic band with as many holes and the same conductivity or Seebeck coefficient. Those are of the holes alone, and count the undoped crystal's own among them.", "The values without an axis are for grains of all orientations side by side.", "While one sign of carrier conducts, the coefficient depends on how the relaxation time changes with energy, and not on its length. The second set of values has scattering in proportion to the density of states, which in doped crystals missed measurements by more, nearly always falling short, and sometimes had the wrong sign. Among undoped semimetals it had the measured sign in CoSi, NbP, NbAs and TaAs, but on r²SCAN's bands not in Fe₂VAl.", "Doping only moves the Fermi level in the static crystal's bands, which is crude at 10²¹ per cm³. Phonon drag and polarons are left out, and whether the crystal can be so doped or so heated isn't calculated."], "caution": "Some of these results are doubtful; see the notes after them.", "values": {"net_doping_per_cm3": [1e+18, 1e+19, 1e+20, 1e+21], "seebeck_coefficient_microvolt_per_K": {"300 K": [2, 3, 9, 51], "600 K": [3, 4, 10, 58], "900 K": [5, 5, 11, 58]}, "seebeck_coefficient_with_scattering_by_density_of_states_microvolt_per_K": {"300 K": [-105, -106, -111, -66], "600 K": [-74, -75, -79, -87], "900 K": [-61, -61, -64, -73]}, "seebeck_coefficient_by_axis_microvolt_per_K": {"a": {"300 K": [2, 2, 9, 53], "600 K": [4, 5, 11, 63], "900 K": [7, 8, 14, 65]}, "c": {"300 K": [2, 3, 8, 48], "600 K": [3, 3, 9, 50], "900 K": [1, 2, 7, 47]}}, "conductivity_over_relaxation_time_1e18_per_ohm_m_s": {"300 K": [27, 27, 27, 33], "600 K": [35, 35, 35, 40], "900 K": [44, 44, 44, 47]}, "conductivity_over_relaxation_time_by_axis_1e18_per_ohm_m_s": {"a": {"300 K": [24, 24, 24, 30], "600 K": [32, 32, 32, 36], "900 K": [40, 40, 40, 44]}, "c": {"300 K": [33, 33, 33, 40], "600 K": [42, 42, 42, 47], "900 K": [51, 51, 51, 54]}}, "undoped_seebeck_coefficient_microvolt_per_K": {"300 K": 2, "600 K": 3, "900 K": 5}, "undoped_seebeck_coefficient_with_scattering_by_density_of_states_microvolt_per_K": {"300 K": -105, "600 K": -74, "900 K": -61}, "undoped_seebeck_coefficient_by_axis_microvolt_per_K": {"a": {"300 K": 2, "600 K": 4, "900 K": 7}, "c": {"300 K": 2, "600 K": 3, "900 K": 1}}, "undoped_conductivity_over_relaxation_time_1e18_per_ohm_m_s": {"300 K": 27, "600 K": 35, "900 K": 44}, "undoped_conductivity_over_relaxation_time_by_axis_1e18_per_ohm_m_s": {"a": {"300 K": 24, "600 K": 32, "900 K": 40}, "c": {"300 K": 33, "600 K": 42, "900 K": 51}}, "undoped_carriers_of_each_sign_per_cm3": {"300 K": 3.3e+20, "600 K": 4.6e+20, "900 K": 6.3e+20}, "fermi_level_below_the_valence_band_top_eV": {"300 K": [0.05, 0.05, 0.06, 0.11], "600 K": [0.02, 0.02, 0.03, 0.09], "900 K": [-0.01, -0.01, 0.0, 0.07]}, "conductivity_mass_in_electron_masses": {"300 K": [1.1, 1.1, 1.1, 1.2], "600 K": [1.2, 1.2, 1.2, 1.3], "900 K": [1.3, 1.3, 1.3, 1.4]}, "seebeck_mass_in_electron_masses": {"300 K": [4.4, 4.4, 4.5, 4.3], "600 K": [4.0, 4.0, 4.0, 3.9], "900 K": [3.9, 3.9, 3.9, 3.8]}, "highest_power_factor_over_relaxation_time_1e10_W_per_m_K2_s": {"300 K": 8.8, "600 K": 13, "900 K": 16}, "doping_at_that_power_factor_per_cm3": {"300 K": 1e+21, "600 K": 1e+21, "900 K": 1e+21}, "seebeck_coefficient_at_that_power_factor_microvolt_per_K": {"300 K": 51, "600 K": 58, "900 K": 58}, "overlap_of_these_bands_eV": 0.12}, "structure": {"cell": {"a": 3.744, "c": 8.24}, "sites": [["V", "2a", 0, 0, 0], ["Al", "2b", 0, 0, 0.5], ["Al", "4d", 0, 0.5, 0.25]], "relaxed_in": "r²SCAN", "starting_structure": "a calculated one from the Materials Project"}, "ground_state": {"method": "r²SCAN", "program": "dft", "energy_above_hull_meV_per_atom": 0, "magnetic_order": "none"}, "notes_on_the_results": {"notes": ["The undoped crystal's own electrons and holes change the coefficient by 10 μV/K or more up to 10²¹ per cm³ at 300 K, up to 10²¹ at 600 K and up to 10²¹ at 900 K, and the second set's often at heavier doping and lower temperature too. Those values hang on the overlap, and on giving electrons and holes the same relaxation time. HSE06 gives these bands no gap.", "The bands have an overlap of 0.12 eV, against an overlap of 0.14 eV without spin–orbit coupling. A narrow gap or an overlap can change much with the method, and these results with it.", "Within 0.3 eV of their top, the valence bands have maxima at a point near k = (0, 0, 0.8) (2 valleys), at a point near k = (0.22, 0, 1) (4 valleys, 0.05 eV lower) and at a point near k = (0.11, 0, 1) (4 valleys, 0.21 eV lower). Here k is in the reciprocal axes of the conventional cell. Valleys with a barrier of under 15 meV between them count as one.", "If the real crystal has a gap, even HSE06 may leave it too narrow or closed, since the structure was relaxed without one, which can move the bonds that set it.", "The undoped values hang on the overlap, and the coefficient above all on the assumption that electrons and holes have the same relaxation time. At 300, 600 and 900 K the two sets disagree even in its sign, so the bands alone don't settle it.", "The highest power factor is sought among the dopings of 10¹⁷ to 10²¹ per cm³ that give the coefficient the carriers' own sign, and leave the Fermi level within 0.5 eV of the overlap. At 300, 600 and 900 K it is still rising at one of those limits. At 300, 600 and 900 K its coefficient is under 100 μV/K in size, so the carriers' own conduction of heat would leave a poor thermoelectric.", "The remaining notes are on the crystal's structure and ground state.", "The ground state's bands, in r²SCAN, touch or overlap only slightly, and that functional can close a real gap."]}, "run_times": {"this_property": ["r²SCAN+SOC single point with band energies, 4 runs (4 atoms, 864 k-points): from 7 s (bands at 183 k-points) to 12 s (bands at 230 k-points) on 16 vCPUs, summing to 38 s.", "BoltzTraP2, band interpolation and Boltzmann transport (4 atoms, 6 bands, 639 irreducible k-points): 34 s on 4 vCPUs (Intel Xeon).", "BoltzTraP2, band interpolation and search for valleys (4 atoms, 6 bands, 639 irreducible k-points): 31 s on 4 vCPUs (Intel Xeon).", "Together these used 14 vCPU-minutes."]}}